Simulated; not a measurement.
{"formula": "RbNiIO6", "space_group": "P312", "property": "Bader charges", "method": {"name": "r²SCAN, with Bader's analysis of the density", "program": "our DFT code", "known_error": "In our tests on over 100 crystals, our DFT code's and VASP's mean charges of an element differed by 0.01 e in the median, and by about 0.3 e at most, in perchlorates, where our DFT code's match a calculation with all the electrons."}, "notes": ["A Bader charge is not an oxidation state: in a salt it's usually smaller, and in an alloy it also counts how the atoms share the space.", "Our own script averages the atoms' charges, and gives any maximum of the density on a bond between two like atoms of a non-metal or metalloid to those atoms.", "The values leave out spin–orbit coupling.", "The remaining notes are on the crystal's structure and ground state.", "The gap in r²SCAN is typically 20 to 30% too narrow, by our tests."], "values": {"mean_charges_e": {"Rb": 0.92, "Ni": 1.57, "I": 3.57, "O": -1.01}, "mean_basin_volumes_Å3": {"Rb": 26.8, "Ni": 6.7, "I": 8.7, "O": 14.6}}, "structure": {"cell": {"a": 4.959, "c": 6.449}, "sites": [["Rb", "1a", 0, 0, 0], ["Ni", "1d", "1/3", "2/3", 0.5], ["I", "1f", "2/3", "1/3", 0.5], ["O", "6l", 0.0029, 0.3776, 0.6634]], "relaxed_in": "r²SCAN", "starting_structure": "a calculated one from the Alexandria database"}, "ground_state": {"method": "r²SCAN", "program": "our DFT code", "energy_above_hull_meV_per_atom": 3, "magnetic_order": "none"}, "notes_on_the_results": {"notes": ["The basins leave out 6% of the cell, where the density is under 0.001 electrons per bohr³."]}, "run_times": {"this_property": ["Our DFT code, r²SCAN single point with Bader charges (9 atoms, 294 k-points): 14 s on 4 vCPUs (AMD EPYC)."]}}